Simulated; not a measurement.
{"step": "cyclo[C(CH)CHCHCHCH]* → CHCHCHCHCCH*", "face": "Ir(100)", "about": "Part of a network of reactions for the thermal atomic layer deposition of Ir on itself. The slab was cut from the crystal at rev-vdW-DF2's lattice (a = 3.859 Å), and is 7.7 Å thick, with its lowest 60% of atoms held. In rev-vdW-DF2 its surface energy is 22% above that of the lowest face that was tried, (111). In rev-vdW-DF2's tests of this slab with Cl, CO and an adatom, a finer k-mesh than the energies' moved an energy of adsorption by up to 0.009 eV (0.5%), a wider cell (where the site was the same) by 0.02 eV (0.9%), and more held layers by 0.06 eV (3.3%), where the percentages are of those energies' mean size. This face is as it was cut. A real clean Ir(100) takes on a denser, nearly hexagonal top layer, which many adsorbates undo, and which wasn't calculated.", "method": "Plane-wave PAW DFT in our DFT code. rev-vdW-DF2 made the structures and vibrations, from starts that learned potentials proposed, and r²SCAN+rVV10, optB88-vdW and RPBE are single points on those structures. optB88-vdW is close kin to rev-vdW-DF2, so their agreement shows little, and RPBE has no dispersion, so it binds large fragments too weakly. A star marks what is adsorbed. Each fragment is alone in its cell on a clean face, where a film that grows is crowded and rough. Energies are electronic, with no zero-point energy unless they say so. The slab is Ir80, with its lowest 48 atoms held, in a cell of 1.19 nm² by 22.5 Å, with a dipole correction. Its k-mesh is 2×2 shifted for structures and 3×3 shifted for energies, which are extrapolated from a Gaussian smearing of 0.2 eV. Each energy had a search for lower electronic states. rev-vdW-DF2's also tested for a magnet, and the other methods have spin only where it found one. Wavenumbers are with the slab held still, so by the reduced mass the stretch of a bond to one of its atoms is too low, by up to about half where that atom is much the lighter. Reactants and products are each at their lowest found, and apart, from runs that aren't among those timed here. Atoms count as bonded within 1.22 times the sum of their covalent radii plus 0.1 Å, and hollows of different stacking aren't told apart.", "search": "The learned potential PET-MAD began 18 scans and 40 guesses with the bonds half made, and refined the lowest, which it also tried at 24 other places. Another learned potential climbed from 32 copies of the lowest tops. DFT tried 2 of the lowest paths, and a lower one may exist. Moves between sites and conformers are taken to be faster than the step. One calculator jumped between all these structures, which is the likely cause of any warning on its trajectory's energy.", "known_errors": ["Against 15 barriers of small molecules on Ru, Rh, Ir and NiAl, derived from measurements (three are those of functionals that match molecular beams, one of them RPBE), the mean absolute error was 0.41 eV (46% of the mean size) in rev-vdW-DF2, 0.50 (55%) in r²SCAN+rVV10, 0.35 (39%) in optB88-vdW and 0.16 (18%) in RPBE. On average rev-vdW-DF2 put the 7 from the gas 0.56 eV (77%) too low, the 5 splittings on the surface 0.29 eV (31%) too low and the 3 recombinations 0.28 eV (22%) too high. In rev-vdW-DF2, 29 differences between them of over 0.2 eV (0.87 on average) were 58% off, and 86% had the right sign. So rev-vdW-DF2 missed our pass mark (0.2 eV and 25%, with differences under 50% off and 85% right in sign). RPBE met it. Trends between faces are barely tested. No measured case had a halogen, a precursor or a large ligand, or was on Mo or a silicide.", "A random 162 steps were searched again on PET-MAD alone, about three times as hard and from another seed. In rev-vdW-DF2 its top was over 0.1 eV lower (about 14% of a typical barrier) in 24, and that much higher in 11. Only 10 of the lower ones were converged saddles that lead to the products, and those were at most 0.5 eV lower.", "As a test of the program alone, VASP made r²SCAN+rVV10 single points on the same structures for 1099 steps of smaller fragments without spin. Its barriers differed from our DFT code's by a mean 0.004 eV (0.6% of their mean size), and by at most 0.03."], "outcome": "The top is a saddle that was converged on DFT's forces, with a negative curvature along its mode. DFT relaxations from its two sides gave the structures before and after it. Those could stop at 0.05 eV/Å, so either may be a shelf and no true minimum.", "top_above_the_reactants_eV": {"rev-vdW-DF2": 0.8, "r²SCAN+rVV10": 0.8, "optB88-vdW": 0.82, "RPBE": 0.81, "range": "0.02 eV, 2% of their mean size (0.02 eV without RPBE)"}, "reaction_energy_eV": {"rev-vdW-DF2": -0.37, "r²SCAN+rVV10": -0.49, "optB88-vdW": -0.37, "RPBE": -0.37, "range": "0.12 eV, 30% of their mean size (0.12 eV without RPBE)", "signs": "agree"}, "rates": {"about": "By transition-state theory, at kT/h over the highest in free energy of the top and the two sides, with no tunnelling, diffusion or count of equivalent paths. Where two fragments meet, a constant is per site, and is to be multiplied by both coverages. The adsorbate's atoms vibrate harmonically on a rigid slab, with imaginary modes and those under 50 cm⁻¹ raised to that, which understates the entropy of what is loosely bound.", "°C": [200, 300, 400], "forward": {"rev-vdW-DF2_zero_point_change_to_the_top_eV": -0.06, "rev-vdW-DF2_prefactor_over_the_top_at_300_°C_per_s": "9.7e+12", "log10_rate_constant_per_s": {"rev-vdW-DF2": [5.0, 6.4, 7.4], "r²SCAN+rVV10": [5.0, 6.5, 7.5], "optB88-vdW": [4.7, 6.2, 7.3], "RPBE": [4.9, 6.3, 7.4], "range": [0.3, 0.3, 0.2], "range_without_RPBE": [0.3, 0.3, 0.2]}}, "backward": {"rev-vdW-DF2_zero_point_change_to_the_top_eV": -0.06, "rev-vdW-DF2_prefactor_over_the_top_at_300_°C_per_s": "9.8e+12", "log10_rate_constant_per_s": {"rev-vdW-DF2": [1.1, 3.2, 4.7], "r²SCAN+rVV10": [-0.1, 2.2, 3.9], "optB88-vdW": [0.8, 3.0, 4.5], "RPBE": [1.0, 3.1, 4.7], "range": [1.2, 1.0, 0.8], "range_without_RPBE": [1.2, 1.0, 0.8]}}}, "in_rev-vdW-DF2": {"apart": {"cyclo[C(CH)CHCHCHCH]*": "C to 2 Ir (×2); C to 1 Ir (×4)", "CHCHCHCHCCH*": "C to 2 Ir (×3); C to 1 Ir (×3)"}, "along_the_path": {"before": {"eV_against_the_top_on_the_structures_mesh": -0.81, "parting_C3–C10_Å": 1.48, "bonded": "C to 2 Ir (×2); C to 1 Ir (×4)"}, "top": {"eV_against_the_top_on_the_structures_mesh": 0.0, "parting_C3–C10_Å": 1.97, "bonded": "C to 2 Ir (×2); C to 1 Ir (×4)"}, "after": {"eV_against_the_top_on_the_structures_mesh": -1.15, "parting_C3–C10_Å": 2.72, "bonded": "C to 2 Ir (×3); C to 1 Ir (×3)"}}, "at_the_top": {"bonds_to_the_slab_Å": {"C1–Ir(s)": [2.11, 2.14], "C3–Ir(s)": [2.17, 2.2], "C4–Ir(s)": [2.1], "C6–Ir(s)": [2.2], "C8–Ir(s)": [2.19], "C10–Ir(s)": [2.0]}, "own_bonds_Å": {"C1–C3": 1.49, "C3–C4": 1.46, "C4–C6": 1.5, "C6–C8": 1.49, "C8–C10": 1.45}, "bader_charge_e": -0.49, "bader_charges_e": {"C1": -0.23, "C3": -0.24, "C4": -0.07, "C6": -0.08, "C8": -0.08, "C10": -0.15}, "work_function_eV": {"clean": 5.81, "with_it": 4.82}, "d_band_centre_of_the_bonded_atoms_when_clean_eV": -2.02, "largest_move_of_a_slab_atom_Å": 0.13, "wavenumbers_cm-1": "456i 134 195 290 380 416 444 459 510 570 583 605 699 712 770 820 860 883 910 947 989 1063 1074 1140 1152 1233 1279 1292 2963 3007 3018 3028 3048", "structure_Å": "C1 0.00 0.00 1.56; H2 0.01 -0.54 2.52; C3 0.05 1.49 1.59; C4 1.12 2.36 2.04; H5 1.91 1.97 2.69; C6 0.83 3.83 2.03; H7 1.41 4.44 2.73; C8 -0.65 4.04 2.06; H9 -1.02 4.75 2.81; C10 -1.39 2.80 1.88; H11 -2.20 2.53 2.57; Ir(s) -1.32 -0.75 0.10; Ir(s) 1.36 -0.75 0.09; Ir(s) -1.44 1.95 0.08; Ir(s) 1.50 1.96 0.01; Ir(s) 1.39 4.65 0.07; Ir(s) -1.34 4.70 0.09"}}, "run_times": ["a search for a fragment's poses with the learned potential PET-MAD (91 atoms): 685 s on 16 vCPUs (Intel Xeon).", "a search for a step's saddles with the learned potential PET-MAD (91 atoms): 525 s on 16 vCPUs (Intel Xeon).", "rev-vdW-DF2 search for a saddle and its ends in our DFT code, with the learned potential PET-MAD choosing the steps (91 atoms): 1,045 s on 16 vCPUs (AMD EPYC).", "rev-vdW-DF2 relaxation of a slab in our DFT code (80 atoms): 58 s on 16 vCPUs (Intel Xeon).", "rev-vdW-DF2 single point on a slab in our DFT code, with a search for lower electronic states, 3 runs (80 to 91 atoms): 42 to 414 s each on 16 vCPUs (AMD EPYC).", "r²SCAN+rVV10 single point on a slab in our DFT code, with a search for lower electronic states, 2 runs (80 to 91 atoms): 184 to 354 s each on 16 vCPUs (AMD EPYC, Intel Xeon).", "optB88-vdW single point on a slab in our DFT code, with a search for lower electronic states, 2 runs (80 to 91 atoms): 65 to 99 s each on 16 vCPUs (AMD EPYC, Intel Xeon).", "RPBE single point on a slab in our DFT code, with a search for lower electronic states, 2 runs (80 to 91 atoms): 54 to 84 s each on 16 vCPUs (AMD EPYC, Intel Xeon).", "searches for saddles and their ends with a learned potential, and not DFT (91 atoms): 10 s on one shared H100.", "rev-vdW-DF2 force constants of an adsorbate by finite differences in our DFT code, 2 runs (91 atoms): 781 to 789 s each on 16 vCPUs (AMD EPYC)."]}